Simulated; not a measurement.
{"formula": "HfZr3O8", "space_group": "P1", "property": "lattice thermal conductivity", "of": {"temperature_K": 300}, "method": {"name": "the phonons' Boltzmann equation with three-phonon, four-phonon and isotope scattering, and wave-like tunnelling between branches, on forces from r²SCAN", "program": "The DFT code, phono3py 4.13 and FourPhonon 1.3, with our own scripts for the force constants", "known_error": "In our test of r²SCAN near 300 K on 44 crystals that are bonded in three dimensions, it lay typically 13% above single crystals' measured values and 50% above polycrystals', and one in ten was off by a factor of 2."}, "notes": ["The conductivity is the ordered model's. Scattering by disorder is left out, so the disordered alloy's may be several times lower, above all where it mixes unlike masses.", "The conductivity is a mean over directions, for the perfect lattice as it is at 0 K, whether or not that survives to this temperature.", "The force constants were fitted to the forces in 296 randomly displaced supercells, with Born charges found by perturbation theory with r²SCAN.", "The strongest bonds set the cubic forces' share, which says little of a loosely held atom.", "The carriers' medians are weighted by the heat that each mode carries, and that of the free path needn't be the product of the other two. These medians follow whichever modes still carry the heat, so more scattering can raise them.", "Branches are counted from the lowest at each wavevector.", "The phonons' mesh has 729 wavevectors, and a listed mode's share of the heat is that of all its equivalent wavevectors together. The modes nearest Γ also stand for the longer waves that the mesh misses, so their shares, and those of the lowest frequencies, depend on the mesh.", "Tunnelling between branches is in the conductivity, and is left out of the shares of the heat and of the medians. Tunnelling isn't calculated again for any figure in grains, with one isotope or without four-phonon scattering.", "The grains' walls are taken to scatter every phonon.", "Wavevectors q are in the reciprocal axes of the conventional cell.", "The values leave out spin–orbit coupling.", "The remaining notes are on the crystal's structure and ground state.", "The gap in r²SCAN is typically 20 to 30% too narrow, by our tests."], "structure": {"cell": {"a": 5.062, "b": 5.088, "c": 5.276, "alpha": 89.92, "beta": 89.98, "gamma": 89.85}, "sites": [["Hf", "1a", 0, 0, 0], ["Zr", "1a", 0.0015, 0.4996, 0.5627], ["Zr", "1a", 0.534, 0.9992, 0.501], ["Zr", "1a", 0.5339, 0.4999, 0.0624], ["O", "1a", 0.1996, 0.8585, 0.6688], ["O", "1a", 0.2, 0.3551, 0.8999], ["O", "1a", 0.3337, 0.8597, 0.1672], ["O", "1a", 0.3392, 0.361, 0.4006], ["O", "1a", 0.732, 0.7508, 0.8025], ["O", "1a", 0.7329, 0.2495, 0.7626], ["O", "1a", 0.8059, 0.7519, 0.3005], ["O", "1a", 0.807, 0.2502, 0.261]], "relaxed_in": "r²SCAN", "starting_structure": "an ordered model of a disordered alloy, made by putting other elements into a structure from the Materials Project or the Crystallography Open Database and relaxing it with the learned potential PET-OMat"}, "values": {"conductivity_W_per_m_K": 8.1, "conductivity_by_axis_W_per_m_K": {"a": 7.8, "b": 8.8, "c": 7.8}, "isotopically_pure_conductivity_W_per_m_K": 8.2, "conductivity_in_100_nm_grains_W_per_m_K": 5.3, "lattice_thermal_diffusivity_mm2_per_s": 2.9, "isochoric_heat_capacity_MJ_per_m3_K": 2.77, "heat_carriers": {"median_free_path_nm": 44, "median_speed_km_per_s": 3.4, "median_lifetime_ps": 11, "percent_of_heat_capacity_that_carries_half_the_heat": 0.78}, "frequency_below_which_heat_is_carried_cm-1": {"50%": 70, "90%": 271}, "percent_of_heat_by_frequency_cm-1": {"0 to 50": 26, "50 to 100": 42, "100 to 150": 11, "150 to 200": 7, "200 to 250": 4, "250 to 300": 2, "300 to 350": 1, "350 to 400": 2, "400 to 450": 2, "over 450": 4}, "percent_of_heat_by_branch": {"1": 24, "2": 32, "3": 20, "4": 1, "5": 1, "6": 2, "7 to 36": 19}, "modes_that_carry_the_most_heat": [{"branch": 3, "at": "q = (0, 1/9, 0)", "equivalent_wavevectors": 2, "frequency_cm-1": 54, "speed_km_per_s": 7.1, "lifetime_ps": 34, "percent_of_heat": 3.5}, {"branch": 3, "at": "q = (1/9, 0, 0)", "equivalent_wavevectors": 2, "frequency_cm-1": 54, "speed_km_per_s": 7.2, "lifetime_ps": 28, "percent_of_heat": 2.9}, {"branch": 3, "at": "q = (0, 0, 1/9)", "equivalent_wavevectors": 2, "frequency_cm-1": 51, "speed_km_per_s": 7.0, "lifetime_ps": 23, "percent_of_heat": 2.2}, {"branch": 2, "at": "q = (0, 1/9, 1/9)", "equivalent_wavevectors": 2, "frequency_cm-1": 44, "speed_km_per_s": 4.1, "lifetime_ps": 57, "percent_of_heat": 1.6}, {"branch": 1, "at": "q = (1/9, 0, 0)", "equivalent_wavevectors": 2, "frequency_cm-1": 26, "speed_km_per_s": 3.6, "lifetime_ps": 60, "percent_of_heat": 1.6}, {"branch": 2, "at": "q = (1/9, 0, −1/9)", "equivalent_wavevectors": 2, "frequency_cm-1": 41, "speed_km_per_s": 3.9, "lifetime_ps": 60, "percent_of_heat": 1.6}, {"branch": 2, "at": "q = (1/9, 0, 0)", "equivalent_wavevectors": 2, "frequency_cm-1": 30, "speed_km_per_s": 4.1, "lifetime_ps": 45, "percent_of_heat": 1.5}, {"branch": 2, "at": "q = (1/9, 1/9, 0)", "equivalent_wavevectors": 2, "frequency_cm-1": 43, "speed_km_per_s": 3.9, "lifetime_ps": 58, "percent_of_heat": 1.5}], "heat_capacity_weighted_anharmonic_linewidth_percent_of_frequency": 1.8, "cubic_forces_at_classical_thermal_displacements_percent_of_harmonic": 12, "four_phonon_percent_of_heat_carrying_phonons_scattering": 3, "tunnelling_percent_of_conductivity": 6}, "ground_state": {"method": "r²SCAN", "program": "dft", "energy_above_hull_meV_per_atom": 18, "magnetic_order": "none"}, "notes_on_the_results": {"notes": ["The conductivity would be 2% higher without four-phonon scattering, and 1% lower in the relaxation-time approximation.", "Our own correction for the longest sound waves, which phono3py's mesh samples poorly, gives 14% of the conductivity.", "A separate calculation of its harmonic spectrum, by frozen waves, found no imaginary mode at its own wavevectors."]}, "run_times": {"this_property": ["Drawing of randomly displaced supercells: 4 s on 4 vCPUs (Intel Xeon).", "r²SCAN single point, 72 runs: from 7 s (48 atoms, 12 k-points) to 17 s (60 atoms, 12 k-points) on 16 vCPUs (AMD EPYC), summing to 14 min.", "r²SCAN single point, 228 runs: from 11 s (36 atoms, 2×2×2 k-mesh) to 37 s (60 atoms, 6 k-points) on 4 vCPUs (AMD EPYC), summing to 78 min.", "r²SCAN DFPT permittivity and Born charges with their ground state (12 atoms, 72 k-points, further k-points of its own for the field's response): 3 s on one H100 GPU.", "phono3py and FourPhonon, phonon Boltzmann transport with three-phonon scattering and randomly sampled four-phonon processes, after a fit of force constants to given forces (12 atoms, 729 three-phonon q-points): 17 min on 16 vCPUs (AMD EPYC).", "Together these used 13 vCPU-hours and 3 s of an H100."]}}